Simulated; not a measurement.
{"formula": "AlI3", "space_group": "P2_1/c", "property": "relaxed structure and ground state", "method": {"name": "r²SCAN", "program": "dft", "spin_orbit_shift_from": {"band gap": "r²SCAN+SOC", "formation energy": "r²SCAN+SOC"}, "in_general": "The crystal is relaxed with density functional theory in a plane-wave PAW code, using r²SCAN, a meta-GGA functional, with spin. DFT starts from a learned potential's guess (PET-MAD or PET-OMat) where that lies near the starting structure, and from the starting structure too where the guess goes far. A few collinear magnetic orders are tried wherever a moment survives, and the relaxation keeps the starting symmetry unless such an order lowers it. All this is at 0 K, for perfectly ordered crystals, without zero-point energy, spin–orbit coupling, a Hubbard U or long-range dispersion forces."}, "structure": {"cell": {"a": 9.841, "b": 6.325, "c": 12.265, "beta": 108.08}, "sites": [["Al", "4e", 0.1913, 0.0031, 0.0474], ["I", "4e", 0.0014, 0.721, 0.3864], ["I", "4e", 0.3215, 0.2569, 0.4544], ["I", "4e", 0.3264, 0.7328, 0.7056]], "relaxed_in": "r²SCAN", "starting_structure": "a measured one from the Crystallography Open Database", "before_relaxation": {"space_group": "P2_1/c", "cell": {"a": 9.591, "b": 6.069, "c": 11.902, "beta": 108.05}, "sites": [["Al", "4e", 0.1947, 0.0019, 0.0485], ["I", "4e", 0.0008, 0.7312, 0.3833], ["I", "4e", 0.3274, 0.2495, 0.4538], ["I", "4e", 0.3295, 0.7448, 0.7094]]}}, "values": {"volume_Å3_per_atom": 45.36, "density_g_per_cm3": 3.73, "formation_energy_eV_per_atom": -0.772, "cohesive_energy_eV_per_atom": 2.61, "band_gap_eV": 3.61, "least_direct_gap_eV": 3.64, "formation_energy_with_spin_orbit_eV_per_atom": -0.755, "band_gap_with_spin_orbit_eV": 3.42, "magnetic_order": "none"}, "measured": ["Measured at an unlisted temperature: a = 9.591 Å, b = 6.069 Å, c = 11.902 Å and β = 108.05° (Zeitschrift für Kristallographie 219, 88, 2004; COD 8104000). The relaxed volume is 10.2% larger. In the measured cell, the relaxed fractional coordinates put every atom within 0.09 Å of its measured place."], "notes_on_the_results": {"notes": ["Relaxed AlI₃: space group P2_1/c, 16 atoms in the primitive cell, 45.36 Å³ per atom, 3.73 g/cm³", "Neighbours: Al has 4 I (2 at 2.48 and 2 at 2.67 Å) [AlI₄ tetrahedron, angles 96 to 120°]. I1 has 2 Al at 2.67 Å (84° apart). I2 has 1 Al at 2.48 Å. I3 has 1 Al at 2.48 Å. The shortest Al–Al distance is 3.58 Å.", "The strongest bonds, judged by their lengths, form separate Al₂I₆ groups, and the shortest contact between those is I–I at 4.36 Å.", "Formation energy: −0.772 eV per atom, from fcc Al (space group Fm-3m) and solid I₂ (space group Cmce).", "Magnetism: no moments survive from a start with parallel spins.", "Band gap (r²SCAN): 3.61 eV, indirect, from a point near k = (0.33, 0.42, 0.17) to Γ. The least direct gap is 3.64 eV, at Γ. Here k is in the reciprocal axes of the conventional cell.", "Band gap in r²SCAN, with spin–orbit coupling: 3.42 eV, against 3.61 eV without it. With it the least direct gap is 3.46 eV.", "In r²SCAN the coupling raises the formation energy by 0.017 eV per atom, to −0.755."]}, "run_times": {"this_calculation": ["r²SCAN single point, 2 runs (16 atoms): 9 s (12 k-points) and 22 s (18 k-points, spin-polarised) on 4 vCPUs (AMD EPYC).", "r²SCAN relaxation, 2 runs (16 atoms): 11 s (48 k-points, 2 steps) and 12 s (18 k-points, 6 steps) on 16 vCPUs (AMD EPYC).", "r²SCAN single point with band energies, 3 runs (16 atoms, 18 k-points): from 6 s (bands at 15 k-points) to 13 s (bands at 44 k-points) on 16 vCPUs (AMD EPYC), summing to 27 s.", "r²SCAN+SOC single point with band energies, 2 runs (16 atoms, 12 k-points): 16 s (bands at 12 k-points) and 18 s (with a search for the band edges over many further k-points) on 16 vCPUs (AMD EPYC).", "Together these used 24 vCPU-minutes."]}}